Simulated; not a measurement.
{"formula": "Fe2SeS3", "space_group": "Pm", "property": "a calculation that gave no result", "of": {"calculation": "a switching path"}, "method": {"name": "a switching path, for the crystal as relaxed in r²SCAN", "program": "The DFT code for the ground state"}, "structure": {"cell": {"a": 4.528, "b": 3.431, "c": 5.496, "beta": 90.92}, "sites": [["Fe", "1a", 0, 0, 0], ["Fe", "1b", 0.4854, 0.5, 0.5123], ["Se", "1a", 0.7895, 0, 0.382], ["S", "1a", 0.2037, 0, 0.6358], ["S", "1b", 0.2919, 0.5, 0.1292], ["S", "1b", 0.7, 0.5, 0.8816]], "relaxed_in": "r²SCAN", "starting_structure": "a calculated one from the Open Quantum Materials Database"}, "ground_state": {"method": "r²SCAN", "program": "dft", "energy_above_hull_meV_per_atom": 31, "magnetic_order": "none"}, "notes_on_the_results": {"notes": ["The polarisation would be the change from a reference, a non-polar structure halfway to the reversed crystal, and each near one that DFT was given couldn't be relaxed, or changed too far as it relaxed. The search went on to far references, which take a large shear, or a shift of over 1.2 Å for some atom or 0.56 Å as a root mean square. A far one, in space group C2/m, lies 451 meV per atom above the crystal. It gives no polarisation, since it has no gap, or one under 0.15 eV, in r²SCAN (whose gaps are usually too narrow).", "The remaining notes are on the crystal's structure and ground state.", "At its size, the gap in r²SCAN is typically 20 to 40% too narrow, by our tests, and can be under half the real one."]}, "run_times": {"this_calculation": ["r²SCAN relaxation, 3 runs (6 atoms, 100 k-points): from 38 s (13 steps) to 41 s (18 steps) on 4 vCPUs (Intel Xeon), summing to 2.0 min.", "r²SCAN relaxation, 6 runs (6 atoms): from 8 s (360 k-points, 6 steps) to 38 s (1,008 k-points, 6 steps) on 16 vCPUs, summing to 2.1 min.", "The learned potential PET-OMat, screening of polarisation-switching paths (6 atoms, 2 paths): 18 s on 4 vCPUs (AMD EPYC).", "Together these used 43 vCPU-minutes."]}}